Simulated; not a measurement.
{"formula": "C6H18Cl2N2O2Zn", "space_group": "P2_1", "property": "spin–orbit splittings at the band edges", "method": {"name": "r²SCAN with spin–orbit coupling", "program": "dft", "known_error": "In our tests on 11 semiconductors with no atom heavier than tellurium, r²SCAN's split-off energies were typically 5% under the measured ones (in Carrier and Wei, arXiv:cond-mat/0403409), while its gaps are usually too narrow, and its spin splittings have had only one test against measurement (Sakano et al., arXiv:1205.3005)."}, "notes": ["The bands, and so the gap, were made self-consistent with spin–orbit coupling, with no atom moved.", "The remaining notes are on the crystal's structure and ground state.", "In a crystal of molecules, the gap in r²SCAN+rVV10 was typically 35 to 45% narrower than by G₀W₀ in our tests."], "values": {"r²SCAN_gap_without_the_coupling_eV": 5.39, "r²SCAN_gap_with_the_coupling_eV": 5.39, "valence_top_at": "Γ", "conduction_bottom_at": "Γ", "valence_spin_splitting_meV": 0, "valence_spin_splitting_coefficient_α_eV_Å": "under 0.05", "conduction_spin_splitting_meV": 0, "conduction_spin_splitting_coefficient_α_eV_Å": "under 0.05"}, "structure": {"cell": {"a": 6.47, "b": 10.247, "c": 9.597, "beta": 109.22}, "sites": [["N", "2a", 0.0655, 0, 0.3265], ["N", "2a", 0.069, 0.5444, 0.1943], ["H", "2a", 0.0044, 0.681, 0.0241], ["H", "2a", 0.0206, 0.8675, 0.4793], ["H", "2a", 0.0268, 0.6555, 0.5625], ["H", "2a", 0.0379, 0.8968, 0.9671], ["H", "2a", 0.148, 0.89, 0.817], ["H", "2a", 0.1688, 0.6459, 0.7594], ["H", "2a", 0.176, 0.1307, 0.1984], ["H", "2a", 0.1999, 0.4128, 0.3682], ["H", "2a", 0.2159, 0.5666, 0.0293], ["H", "2a", 0.2309, 0.5336, 0.6368], ["H", "2a", 0.2261, 0.9878, 0.556], ["H", "2a", 0.2429, 1.0099, 0.9578], ["H", "2a", 0.267, 0.6959, 0.1636], ["H", "2a", 0.2777, 0.8552, 0.4471], ["H", "2a", 0.3271, 0.4092, 0.2277], ["H", "2a", 0.3252, 0.1357, 0.392], ["H", "2a", 0.3589, 0.0009, 0.2807], ["H", "2a", 0.3766, 0.543, 0.356], ["Zn", "2a", 0.2094, 0.268, 0.7955], ["C", "2a", 0.103, 0.5921, 0.6566], ["C", "2a", 0.1025, 0.9523, 0.8939], ["C", "2a", 0.1464, 0.6286, 0.0949], ["C", "2a", 0.1564, 0.9212, 0.4638], ["C", "2a", 0.2463, 0.073, 0.2976], ["C", "2a", 0.2583, 0.4709, 0.2941], ["O", "2a", 0.0163, 0.1194, 0.7161], ["O", "2a", 0.0285, 0.4208, 0.7961], ["Cl", "2a", 0.3836, 0.2775, 0.6265], ["Cl", "2a", 0.4257, 0.256, 0.0323]], "relaxed_in": "r²SCAN+rVV10", "starting_structure": "a measured one from the Crystallography Open Database"}, "ground_state": {"method": "r²SCAN+rVV10", "program": "dft", "energy_above_hull_meV_per_atom": 242, "magnetic_order": "none"}, "notes_on_the_results": {"notes": ["Without the coupling, neither edge is a threefold level that lies clear of the other bands, so no split-off energy is given.", "Spins at the valence edge: the band's two branches lie within 1 meV of each other. Near Γ they have no splitting that is linear in k, or one with a coefficient under 0.05 eV Å. The fit gives about 0.013, which is too small to be resolved here.", "Spins at the conduction edge: the band's two branches lie within 1 meV of each other. Near Γ they have no splitting that is linear in k, or one with a coefficient under 0.05 eV Å."]}, "run_times": {"this_property": ["r²SCAN single point, 2 runs (62 atoms): 13 s (20 k-points) and 19 s (72 k-points) on 16 vCPUs.", "r²SCAN single point with band energies, 2 runs (62 atoms, 20 k-points): 19 s (bands at 5 k-points) and 46 s (bands at 65 k-points) on 16 vCPUs (Intel Xeon).", "r²SCAN+SOC single point with band energies (62 atoms, 20 k-points, with a search for the band edges over many further k-points): 3.6 min on 16 vCPUs (Intel Xeon).", "Together these used 83 vCPU-minutes."]}}